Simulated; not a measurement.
{"kind": "a ferroelectric domain wall in a random alloy", "material": "Al₀.₉₁₇B₀.₀₈₃N", "phase": "wurtzite (P6₃mc), whose non-polar parent has flat hexagonal layers. That phase is assumed, and needn't be the stable one, nor switch in practice", "condition": "on its own relaxed lattice", "wall": "180° wall on (21-30), an IDB* with a kink every 2½ cells, whose step moves those kinks", "method": "Plane-wave PAW DFT at 0 K, with no applied field and no zero-point energy, in the DFT code, whose builds are named with the runs below. The main method is r²SCAN+rVV10, on whose forces the structures were relaxed. The periodic cell has 216 sites and two walls, and is 27 Å long. It holds one random arrangement (number 3), with the guests spread evenly over the planes, and its lattice is the single domain's, relaxed in the host's shape. The wall's energy is the mean of four walls, from two cells in which the domains have changed places, so that the alloy's local preference for either domain cancels. One wall was then put at four places, 1.0 Å apart, which climbing elastic bands join. The learned potential PET-MAD proposed starts and steps. It relaxed 6 shaken copies of each single domain, 11 of each place of the wall and several starting paths for each band, and DFT tried the lowest. A copy of a single domain in which a row had reversed wasn't counted, though in a rich alloy one can be lower. The values in r²SCAN, PBEsol, LDA and HSE06 are single points on the main method's structures, stretched as each one's lattice of the pure host is, which tend to agree better than separate relaxations would. In a rich alloy the pure host's stretch leaves the other methods under stress. The DFT code's energies are on a shifted 2×2×1 k-mesh, at a cutoff of 540 eV (510 in HSE06). Its search for lower electronic states was on for each of those points, which were closed shells, without spin. Each step reverses only two columns, so its barrier goes by the few cations in those, and no mean is given.", "numerical_checks": "One arrangement in a small cell is only a sample. Along one series of AlScN the wall's energy strayed from a smooth trend by up to about 20%. Barriers hold only for the cell that is named, since in AlN eight lone defects' effects on one changed by 100% of their mean size, on average, in a cell of twice the area.", "series": ["The 180° wall on (21-30), an IDB* with a kink every 2½ cells, whose step moves those kinks, in AlN alloyed with B, in arrangement 3, changing the share of its Al that is replaced", "The 180° wall on (21-30), an IDB* with a kink every 2½ cells, whose step moves those kinks, in AlN with about 8% of its Al replaced, in arrangement 3, changing the guests"], "lab_check": "No measured barrier or binding energy was found, nor any directly measured wall energy, so those are unchecked. The main method met five of six marks on walls' structure and gap, which were set beforehand. At GaN's (10-10) wall one domain's Ga layers lie 7.5 pm along c from the other's N layers, against a measured 8 ± 1 (7% less), and the wall expands by 4.7 pm, against 0 ± 4, which is the miss (1.7% of the planes' spacing; Labat et al., doi:10.1021/acsnano.5b03857). That plane is lower than (11-20), as is seen. The gap there is unchanged within 0.4%, where luminescence suggests a fall of 0.55% (arXiv:1607.04036). That met its mark only barely, so small changes of a gap shouldn't be trusted. In GaN with 31% Sc, the steps between facing columns are 2% larger for the metals, and 15% smaller for N, than those imaged in a film that its authors modelled at that share (arXiv:2312.08645).", "wall_energy_mJ_per_m2": {"r²SCAN+rVV10": 283, "r²SCAN": 267, "PBEsol": 282, "LDA": 299, "HSE06": 272}, "agreement": "The methods agree on the sign of the wall's energy, and span 11% of the largest value.", "frame": "The wall lies in the xy plane, with the domain A above it and B below, and a step moves it upwards, so that B grows. From the non-polar parent, A's cations are shifted against its anions towards +x, and B's towards −x, and at a 90° wall both towards +z as well. A row is a line of atoms along x.", "steps": [{"band": 1, "cations_in_the_rows_that_reverse": {"Al": 4}, "barrier_upwards_and_downwards_eV": {"r²SCAN+rVV10": [0.911, 0.873], "r²SCAN": [0.908, 0.877], "PBEsol": [0.849, 0.783], "LDA": [0.882, 0.811], "HSE06": [0.9, 0.854]}}, {"band": 2, "cations_in_the_rows_that_reverse": {"Al": 4}, "barrier_upwards_and_downwards_eV": {"r²SCAN+rVV10": [0.813, 0.89], "r²SCAN": [0.823, 0.893], "PBEsol": [0.7, 0.804], "LDA": [0.725, 0.835], "HSE06": [0.785, 0.87]}}, {"band": 3, "cations_in_the_rows_that_reverse": {"B": 1, "Al": 3}, "barrier_upwards_and_downwards_eV": {"r²SCAN+rVV10": [0.905, 0.698], "r²SCAN": [0.904, 0.697], "PBEsol": [0.912, 0.703], "LDA": [0.955, 0.745], "HSE06": [0.944, 0.727]}}], "in_r²SCAN+rVV10": {"lattice_Å": {"a": 3.061, "c": 4.908}, "shift_between_the_domains_as_a_share_of_the_pure_host's": 0.988, "wall's_area_in_the_cell_Å2": 79.5, "pure_host's_wall_energy_mJ_per_m2": 292, "bonds_and_charges": {"about": "An ion's neighbours are the counter-ions within 1.27 times the mean of its three shortest bonds.", "in_a_single_domain": {"B": {"ions_by_number_of_neighbours": {"4": 9}, "shortest_mean_longest_bond_Å": [1.602, 1.662, 1.736], "least_and_most_Bader_charge": [2.18, 2.2]}, "N": {"least_and_most_Bader_charge": [-2.51, -2.29]}, "Al": {"ions_by_number_of_neighbours": {"4": 99}, "shortest_mean_longest_bond_Å": [1.839, 1.884, 1.948], "least_and_most_Bader_charge": [2.49, 2.5]}}, "within_2.9_Å_of_the_walls": {"B": {"ions_by_number_of_neighbours": {"4": 4}, "shortest_mean_longest_bond_Å": [1.623, 1.648, 1.693], "least_and_most_Bader_charge": [2.2, 2.22]}, "N": {"least_and_most_Bader_charge": [-2.51, -2.41]}, "Al": {"ions_by_number_of_neighbours": {"4": 44}, "shortest_mean_longest_bond_Å": [1.823, 1.878, 1.947], "least_and_most_Bader_charge": [2.49, 2.51]}}}}, "gap_on_the_k-mesh,_which_misses_Γ,_in_a_single_domain_and_with_the_walls_eV": {"r²SCAN+rVV10": [5.65, 5.52], "HSE06": [6.4, 6.29]}, "structure_in_r²SCAN+rVV10": {"about": "The atoms within 2.9 Å of the plane where the domains were joined, in Å.", "cell": [[9.815, 0.0, 0.0], [0.0, 8.099, 0.0], [0.008, 2.863, 27.109]], "atoms": ["Al -0.440 2.314 -2.693", "N 2.545 2.187 -2.502", "Al 4.467 2.288 -2.650", "N 7.466 2.264 -2.869", "Al 1.997 4.012 -2.292", "N 0.120 4.069 -2.322", "Al 6.912 4.026 -2.398", "N 5.029 4.044 -2.369", "Al -0.398 7.542 -1.597", "N 2.495 7.732 -1.601", "Al 4.396 7.587 -1.641", "N 7.553 7.534 -1.673", "B 1.947 1.153 -1.365", "N 0.296 1.160 -1.405", "Al 6.942 1.153 -1.434", "N 5.082 1.157 -1.359", "Al -0.410 4.686 -0.640", "N 2.569 4.707 -0.674", "Al 4.482 4.676 -0.709", "N 7.495 4.610 -0.716", "Al 1.973 6.428 -0.310", "N 0.086 6.431 -0.139", "Al 6.948 6.346 -0.385", "N 5.026 6.389 -0.375", "Al 0.304 1.682 0.377", "N 2.185 1.675 0.228", "Al 5.174 1.738 0.388", "N 7.107 1.705 0.361", "Al 2.702 3.421 0.684", "N -0.282 3.414 0.721", "Al 7.625 3.423 0.721", "N 4.613 3.462 0.702", "B 0.352 6.961 1.437", "N 1.975 6.961 1.455", "Al 5.167 6.954 1.390", "N 7.039 6.933 1.369", "Al 2.691 0.551 1.690", "N -0.201 0.380 1.702", "Al 7.702 0.515 1.673", "N 4.560 0.569 1.693", "Al 0.293 4.089 2.346", "N 2.162 4.019 2.382", "Al 5.190 4.067 2.361", "N 7.082 4.069 2.382", "Al 2.691 5.815 2.723", "N -0.204 5.939 2.589", "Al 7.695 5.822 2.666", "N 4.561 5.793 2.689"]}, "run_times": ["r²SCAN+rVV10 relaxation of the unit cell, with starts or steps proposed by the learned potential PET-MAD, and its Berry phases (4 atoms): 26 s on 8 vCPUs (AMD EPYC).", "r²SCAN+rVV10 relaxations and elastic bands of a clean wall in the DFT code, with starts or steps proposed by the learned potential PET-MAD (108 atoms): 710 s on 8 vCPUs (AMD EPYC).", "r²SCAN+rVV10 single points, with a search for lower electronic states (108 atoms): 142 s on 8 vCPUs (AMD EPYC).", "r²SCAN+rVV10 relaxations of the alloy's two single domains, in the DFT code, with starts or steps proposed by the learned potential PET-MAD (216 atoms): 298 s on 16 vCPUs (AMD EPYC).", "r²SCAN+rVV10 relaxations of the alloy with the wall at one place, in the DFT code, with starts or steps proposed by the learned potential PET-MAD, 5 runs (216 atoms): 121 to 257 s each on 16 vCPUs (AMD EPYC, Intel Xeon).", "r²SCAN+rVV10 elastic bands of one step of the wall, in the DFT code, with starts or steps proposed by the learned potential PET-MAD, 3 runs (216 atoms): 817 to 1,457 s each on 16 vCPUs (AMD EPYC, Intel Xeon).", "r²SCAN+rVV10 single points, with a search for lower electronic states (216 atoms): 364 s on 16 vCPUs (AMD EPYC).", "r²SCAN relaxation of the unit cell, with starts or steps proposed by the learned potential PET-MAD, and its Berry phases (4 atoms): 22 s on 8 vCPUs (AMD EPYC).", "r²SCAN single points, with a search for lower electronic states (216 atoms): 577 s on 16 vCPUs (Intel Xeon).", "PBEsol relaxation of the unit cell, with starts or steps proposed by the learned potential PET-MAD, and its Berry phases (4 atoms): 20 s on 8 vCPUs (AMD EPYC).", "PBEsol single points, with a search for lower electronic states (216 atoms): 143 s on 16 vCPUs (AMD EPYC).", "LDA relaxation of the unit cell, with starts or steps proposed by the learned potential PET-MAD, and its Berry phases (4 atoms): 17 s on 8 vCPUs (AMD EPYC).", "LDA single points, with a search for lower electronic states (216 atoms): 190 s on 16 vCPUs (AMD EPYC).", "HSE06 relaxation of the unit cell, with starts or steps proposed by the learned potential PET-MAD (4 atoms): 19 s on 8 vCPUs (AMD EPYC).", "HSE06 single points, with a search for lower electronic states (216 atoms): 10,449 s on 16 vCPUs (AMD EPYC 9755)."]}